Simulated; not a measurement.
{"formula": "MgZrZnAl", "space_group": "Pmmm", "property": "plasma frequency and Fermi velocity", "method": {"name": "r²SCAN", "program": "The DFT code and BoltzTraP2 26.3.1", "known_error": "In our tests on 28 metals, its plasma frequencies missed the measured ones by 13% in the median and were mostly too high, most of all in the magnets Fe and FeSn, at 1.7 and 2.6 times the measured."}, "notes": ["BoltzTraP2 interpolated the bands from 468 irreducible k-points. The sums over the Fermi surface are at 300 K, without spin–orbit coupling. The plasma frequency is Drude's, unscreened. All electrons are taken to have one mean free path λ, which isn't calculated. Correlations that make electrons heavier are left out."], "values": {"plasma_frequency_eV": 4.53, "rms_fermi_velocity_1e5_m_per_s": 6.37, "resistivity_times_mean_free_path_1e-16_ohm_m2": 16.5, "lowest_plasma_frequency_eV": 3.9, "highest_plasma_frequency_eV": 4.89, "resistivity_times_mean_free_path_along_best_axis_1e-16_ohm_m2": 14.7, "resistivity_times_mean_free_path_along_worst_axis_1e-16_ohm_m2": 21.9}, "structure": {"cell": {"a": 4.013, "b": 4.162, "c": 4.321}, "sites": [["Mg", "1a", 0, 0, 0], ["Zr", "1g", 0, 0.5, 0.5], ["Zn", "1f", 0.5, 0.5, 0], ["Al", "1d", 0.5, 0, 0.5]], "relaxed_in": "r²SCAN", "starting_structure": "a calculated one from the Alexandria database"}, "ground_state": {"method": "r²SCAN", "program": "dft", "energy_above_hull_meV_per_atom": 55, "magnetic_order": "none"}, "notes_on_the_results": {"notes": ["The plasma frequency is 4.89 eV along a, 4.73 along b and 3.90 along c, with a root mean square of 4.53. On their own k-mesh, these sums have 0.35 states per eV and atom at the Fermi level.", "The resistivity times λ is 14.7 × 10⁻¹⁶ Ω m² along b, 14.8 along a and 21.9 along c, with a harmonic mean of 16.5."]}, "run_times": {"this_property": ["r²SCAN single point with band energies, 3 runs (4 atoms, 588 k-points): from 10 s (bands at 180 k-points) to 12 s (bands at 320 k-points) on 4 vCPUs (AMD EPYC), summing to 34 s.", "BoltzTraP2, band interpolation and Boltzmann transport, 2 runs (4 atoms, 4 bands): 8 s (180 irreducible k-points) and 8 s (468 irreducible k-points) on 4 vCPUs (AMD EPYC).", "Together these used 3.3 vCPU-minutes."]}}